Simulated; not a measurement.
{"material": "perovskite LaLuO₃, as a (001) film at +3% biaxial strain", "wanted": "its permittivity, soft modes and gap, as a capacitor's dielectric", "series": ["perovskite LaMO₃, as a (001) film at +3% biaxial strain: M changes", "perovskite LaLuO₃, as a (001) film under biaxial strain: the strain changes"], "method": "Plane-wave PAW DFT in VASP 6.6.1 (a patched build, r10), at 0 K and without spin, in a neutral periodic cell, La₄Lu₄O₁₂. It has a cutoff of 600 eV, mostly the GW potentials, a correction for Pulay stress, and 16 k-points, moved a quarter of a step off Γ. The 4f shell of Lu is held in the core. The learned potential PET-MAD searched for distortions from 34 shaken starts, in 2 orientations, and PBEsol relaxed its lowest minimum. Each functional relaxed the atoms and the lattice itself, and went on downhill wherever a vibration at Γ was unstable, alone or with a strain, whose stiffness was taken from the learned potential. So only distortions with this cell's period were tried. The film is a bulk cell with no surfaces, which can stretch and shear out of its plane. Its strain is counted from the stress-free cell's lattice in the same functional, made cubic at its own volume, and is positive in tension. Force constants are by central differences: along all 57 directions in PBEsol, and along the soft and polar ones (12 in r²SCAN+rVV10 and 12 in the LDA) in the others, with PBEsol's between the rest. Optical permittivities and Born charges are by perturbation theory, which VASP doesn't have for meta-GGAs. So each permittivity that is labelled r²SCAN+rVV10 has that functional's structure and forces, but PBEsol's optical part and Born charges on that structure. For fields of 1 MV/cm, the atoms are relaxed at fixed strain under the field's forces on their zero-field Born charges, with the symmetry that the field leaves. Gaps are on a finer mesh through Γ. A hybrid's is for the r²SCAN+rVV10 structure, as PBEsol's gap there plus the hybrid's change from it on a coarse mesh. The dielectric-dependent hybrid is PBE0 with its share of exact exchange set to 1 over PBEsol's mean optical permittivity there.", "definitions": "Permittivities are relative and at fixed strain, for one domain with classical ions at 0 K, and have no part from moving walls, hopping defects or carriers. a, b and c are the conventional axes of the ideal perovskite structure, as this cell deforms them. Where it shears them, values along a, b and c are along the three perpendicular directions that lie nearest to them. A mean is a third of the trace. A numerical range is for every force constant being 0.1 eV/Å² stiffer or softer, and a permittivity is given as over a value where a direction that carries a dipole is too flat to resolve. The permittivity between two fields is the change in electric displacement over the change in field, each applied to the relaxed cell. An axis's soft mode is the lowest transverse vibration that gives at least a tenth of the ions' permittivity along it, or else the one that gives most. Where several give about a tenth, a slight change in the forces can change which that is. Even with no strain, a film's plane can split equal vibrations, and so their share. A negative frequency is an imaginary one. A polar distortion is one that allows a polarisation which the ions on their ideal sites wouldn't, and may be only a dopant's off-centring. Shifts are from the nearest ideal sites, less the anions' mean shift. Their polarisation has no part from the electrons, and includes that of the atoms that move around a dopant or vacancy, which isn't ferroelectricity. Space groups hold within 0.012 Å, and coordinations are Hoppe's effective ones. A cell's framework is the bonds of the cations on Lu's sites, up to 1.3 times each one's mean length. The cell counts as its phase while it keeps most of the ideal framework's bonds, gains few others, and keeps roughly its shape, so it may be tilted, distorted, or rebuilt around a dopant.", "known_errors": ["Against measurements, where the first method is judged by marks that were set beforehand. In these checks alone, a cell with any polar distortion counts as having a 1/ε of 0, since none of the measured crystals is ferroelectric.", "1/ε of zirconates, hafnates, scandates and like perovskites at room temperature, in r²SCAN+rVV10, PBEsol and the LDA: 22 values are off by a mean 10%, 13% and 11%, or with signs −2.5%, −8% and −2.3% (mark 20%). That passes.", "1/ε between undoped oxides or their axes, in r²SCAN+rVV10, PBEsol and the LDA: 20 changes are off by 23%, 24% and 26% of their mean size (mark 50%); the sign is right in 20, 20 and 20 of 20 (mark 80%). That passes. Scored again afterwards, with each polar cell's own permittivity: 20 changes are off by 24%, 26% and 26% of their mean size; the sign is right in 20, 19 and 20 of 20.", "Anatase's soft mode under strain, with no measurement on strained rutile, in r²SCAN+rVV10, PBEsol and the LDA: 3 changes are off by 113%, 121% and 62% of their mean size (mark 50%); the sign is right in 3, 3 and 3 of 3 (mark 100%). That misses.", "The permittivity in a field has no check against measurements for such oxides.", "Undoped oxides' soft modes at room temperature, in r²SCAN+rVV10, PBEsol and the LDA: 11 values are off by a mean 17%, 27% and 15%, or with signs −14%, −27% and −9% (mark 15%). That misses.", "Lattice constants from rutile to RuO₂, IrO₂ and SnO₂, in r²SCAN+rVV10, PBEsol and the LDA: 6 changes are off by 10%, 17% and 16% of their mean size (mark 20%); the sign is right in 6, 6 and 6 of 6 (mark 100%). That passes.", "Undoped oxides' lattice constants at room temperature, in r²SCAN+rVV10, PBEsol and the LDA: 12 values are off by a mean 0.2%, 0.3% and 1.2%, or with signs −0.2%, −0.3% and −1.2% (mark 0.5%). That passes.", "Undoped oxides' optical permittivity, which for the first method is PBEsol's on its structure, in r²SCAN+rVV10, PBEsol and the LDA: 7 values are off by a mean 15%, 16% and 15%, or with signs 15%, 16% and 15% (mark 10%). That misses.", "Undoped oxides' gaps, mostly optical ones, in HSE06, the dielectric-dependent hybrid, r²SCAN+rVV10, PBEsol and the LDA: 18 values are off by a mean 8%, 6%, 29%, 42% and 40%, or with signs −2.6%, 3.0%, −29%, −42% and −40% (mark 10%); 11 changes are off by 38%, 20%, 38%, 48% and 43% of their mean size (mark 50%); the sign is right in 10, 11, 10, 9 and 10 of 11 (mark 80%). That passes.", "A ferroelectric cell's permittivity is that of one frozen domain. So a dopant or strain that makes it more polar can lower it here, and yet raise it at room temperature, by bringing the Curie point nearer. No such permittivity has a check against measurements.", "A finer k-mesh moved a soft mode's force constant by up to 0.1 eV/Å² in rutile, anatase and SrTiO₃, which is about 3% of a permittivity of 100, and 30% of one of 1,000. Equivalent axes can differ by as much. Four cases were repeated whole on finer meshes, which moved their gaps by under 1%.", "In the first 63 repeats in Quantum ESPRESSO, with other potentials, PBEsol's 1/ε differed by a median 3%. Soft crystals differed more: KTaO₃'s permittivity was about 330 here and 2,500 there, and BaO's 109 and 75.", "The learned potential slightly favours polar forms. Of the first 135 cells that were searched again from another seed, two ended lower, by 1 and 4 meV per formula unit. "], "static_permittivity_normal_to_the_film": {"r²SCAN+rVV10": 25.2, "PBEsol": 25.8, "LDA": 24.2}, "static_permittivity_along_a_b_c": {"r²SCAN+rVV10": [38.6, 42.9, 25.1], "PBEsol": [39.9, 46.3, 25.7], "LDA": [37.2, 44.2, 24.2]}, "mean_static_permittivity": {"r²SCAN+rVV10": 35.5, "PBEsol": 37.3, "LDA": 35.2}, "optical_permittivity_along_a_b_c": {"PBEsol on the r²SCAN+rVV10 structure": [4.7, 4.5, 4.65], "PBEsol": [4.7, 4.48, 4.65], "LDA": [4.71, 4.5, 4.67]}, "normal to the film": {"static_permittivity's_numerical_range": {"r²SCAN+rVV10": [24.7, 25.7], "PBEsol": [25.2, 26.3], "LDA": [23.8, 24.7]}, "permittivity_between_fields_of_±1_MV_per_cm": {"r²SCAN+rVV10": 25.5, "PBEsol": 26.0, "LDA": 24.1}, "polarisation_gained_in_each_field_uC_per_cm2": {"r²SCAN+rVV10": [2.17, 2.17], "PBEsol": [2.21, 2.21], "LDA": [2.05, 2.05]}, "energy_stored_in_each_field_J_per_cm3": {"r²SCAN+rVV10": [1.1, 1.1], "PBEsol": [1.11, 1.11], "LDA": [1.02, 1.02]}}, "soft_mode_along_a_b_c_per_cm": {"r²SCAN+rVV10": [72, 73, 123], "PBEsol": [70, 69, 121], "LDA": [75, 69, 126]}, "its_share_of_the_ions'_permittivity": {"r²SCAN+rVV10": [0.19, 0.3, 0.18], "PBEsol": [0.2, 0.36, 0.13], "LDA": [0.18, 0.33, 0.16]}, "the_cell's_lowest_and_highest_optical_vibration_per_cm": {"PBEsol": [69, 630]}, "gap_eV": {"r²SCAN+rVV10": 5.07, "PBEsol": 4.47, "LDA": 4.41, "HSE06": 6.41, "dielectric-dependent hybrid": 6.81}, "dielectric-dependent_hybrid's_share_of_exact_exchange": 0.216, "space_group": {"r²SCAN+rVV10": "P2_1/m", "PBEsol": "P2_1/m", "LDA": "P2_1/m"}, "a_b_c_A": {"r²SCAN+rVV10": [4.275, 4.275, 4.06], "PBEsol": [4.262, 4.262, 4.047], "LDA": [4.228, 4.228, 4.016]}, "angles_deg": {"r²SCAN+rVV10": [90.0, 88.1, 90.0], "PBEsol": [90.0, 88.1, 90.0], "LDA": [90.0, 88.1, 90.0]}, "volume_per_formula_unit_A3": {"r²SCAN+rVV10": 74.14, "PBEsol": 73.47, "LDA": 71.73}, "mean_polar_shift_of_Lu_along_a_b_c_A": {"r²SCAN+rVV10": [0.0, 0.0, 0.0], "PBEsol": [0.0, 0.0, 0.0], "LDA": [0.0, 0.0, 0.0]}, "mean_angle_at_the_anions_that_join_octahedra_deg": {"r²SCAN+rVV10": 142.6, "PBEsol": 141.9, "LDA": 142.2}, "as_a_film": {"normal_along_a_b_c": [-0.02, 0.0, 1.0], "mean_stress_in_the_plane_GPa": {"r²SCAN+rVV10": 7.5, "PBEsol": 7.1, "LDA": 7.8}, "energy_over_the_stress-free_cell_meV_per_formula_unit": {"r²SCAN+rVV10": 103.0, "PBEsol": 97.4, "LDA": 105.3}}, "what_explains_them_in_r²SCAN+rVV10": {"by_element": {"La": {"mean_bond_A": 2.494, "shortest_bond_A": 2.383, "coordination": 5.6, "largest_shift_A": 0.3, "mean_PBEsol_born_charge_along_a_b_c_e": [4.3, 3.75, 4.26]}, "Lu": {"mean_bond_A": 2.213, "shortest_bond_A": 2.15, "coordination": 5.9, "largest_shift_A": 0.0, "mean_PBEsol_born_charge_along_a_b_c_e": [3.77, 3.79, 3.88]}, "O": {"largest_shift_A": 0.74, "mean_PBEsol_born_charge_along_a_b_c_e": [-2.69, -2.51, -2.71]}}, "framework's_bonds": {"ideal": 24, "lost": 0, "new": 0}, "valence_edge": {"over_the_mean_potential_at_the_oxygen_cores_eV": 121.39, "elements'_shares": {"O": 0.87, "Lu": 0.08, "La": 0.05}}, "conduction_edge": {"over_the_mean_potential_at_the_oxygen_cores_eV": 126.46, "elements'_shares": {"La": 0.74, "Lu": 0.24}}}, "changes": {"from": "perovskite LaLuO₃, as a (001) film at 0% biaxial strain", "1000 over the static permittivity normal to the film": {"r²SCAN+rVV10": 3.3, "PBEsol": 3.7, "LDA": 4.3, "methods_agree_on_the_sign": "yes"}, "1000 over the mean static permittivity": {"r²SCAN+rVV10": -6.2, "PBEsol": -5.5, "LDA": -5.7, "methods_agree_on_the_sign": "yes"}, "the permittivity between fields of ±1 MV/cm normal to the film": {"r²SCAN+rVV10": -2.2, "PBEsol": -2.6, "LDA": -3.1, "methods_agree_on_the_sign": "yes"}, "the gap, in eV": {"r²SCAN+rVV10": -0.05, "PBEsol": -0.04, "LDA": -0.03, "HSE06": -0.18, "dielectric-dependent hybrid": -0.16, "methods_agree_on_the_sign": "yes"}}, "r²SCAN+rVV10_structure": {"cell_A": [[4.408, 0.0, 4.058], [-4.141, 0.0, 4.058], [0.0, -8.549, 0.0]], "fractional_positions": {"La": "0.0450 0.0213 0.5000; 0.9550 0.9787 0.0000; 0.5480 0.4883 0.5000; 0.4520 0.5117 0.0000", "Lu": "0.0000 0.5000 0.7500; 0.0000 0.5000 0.2500; 0.5000 0.0000 0.7500; 0.5000 0.0000 0.2500", "O": "0.9537 0.6163 0.5000; 0.0463 0.3837 0.0000; 0.2999 0.3012 0.6881; 0.4508 0.8830 0.5000; 0.2999 0.3012 0.3119; 0.5492 0.1170 0.0000; 0.1985 0.8034 0.8172; 0.1985 0.8034 0.1828; 0.8015 0.1966 0.6828; 0.7001 0.6988 0.8119; 0.8015 0.1966 0.3172; 0.7001 0.6988 0.1881"}}, "run_times": ["a search with the learned potential PET-MAD, 2 runs (20 atoms): 58 to 116 s each on 16 vCPUs (AMD EPYC, Intel Xeon).", "PBEsol relaxation in VASP, 4 runs (20 atoms): 135 to 284 s each on 16 vCPUs (AMD EPYC, Intel Xeon).", "PBEsol forces on displaced atoms in VASP, 5 runs (20 atoms): 1,016 to 1,454 s each on 16 vCPUs (AMD EPYC).", "r²SCAN+rVV10 relaxation in VASP, 2 runs (20 atoms): 884 to 1,212 s each on 16 vCPUs (AMD EPYC).", "PBEsol permittivity and Born charges by perturbation theory in VASP, 3 runs (20 atoms): 703 to 1,681 s each on 16 vCPUs (AMD EPYC).", "r²SCAN+rVV10 forces on displaced atoms in VASP, 5 runs (20 atoms): 842 to 1,225 s each on 16 vCPUs (AMD EPYC, Intel Xeon).", "r²SCAN+rVV10 relaxation under constant forces in VASP (20 atoms): 849 s on 16 vCPUs (AMD EPYC).", "r²SCAN+rVV10 levels on a fine mesh in VASP (20 atoms): 302 s on 16 vCPUs (Intel Xeon).", "PBEsol relaxation under constant forces in VASP (20 atoms): 207 s on 16 vCPUs (Intel Xeon).", "PBEsol levels on a fine mesh in VASP, 3 runs (20 atoms): 193 to 271 s each on 16 vCPUs (AMD EPYC).", "LDA relaxation in VASP, 2 runs (20 atoms): 309 to 355 s each on 16 vCPUs (AMD EPYC).", "LDA forces on displaced atoms in VASP, 2 runs (20 atoms): 530 to 951 s each on 16 vCPUs (AMD EPYC, Intel Xeon).", "LDA permittivity and Born charges by perturbation theory in VASP (20 atoms): 727 s on 16 vCPUs (AMD EPYC).", "LDA relaxation under constant forces in VASP (20 atoms): 224 s on 16 vCPUs (AMD EPYC).", "LDA levels on a fine mesh in VASP (20 atoms): 145 s on 16 vCPUs (Intel Xeon).", "HSE06 single point in VASP, 2 runs (20 atoms): 566 to 732 s each on 32 vCPUs (AMD EPYC).", "dielectric-dependent hybrid single point in VASP (20 atoms): 440 s on 32 vCPUs (AMD EPYC)."]}